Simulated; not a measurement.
{"material": "ZrO2 with Co on 9.38% of the cation sites and compensating vacancies on 4.69% of the O sites, stress-free", "series": ["ZrO2 with 3 X on cation sites and 3 anion vacancies, in a cell of 32 formula units, stress-free: the element X changes", "Fluorite oxides with 3 Co on cation sites and 3 anion vacancies, in a cell of 32 formula units, stress-free: the host changes", "ZrO2 with n Co on cation sites and n anion vacancies, in a cell of 32 formula units, stress-free: the number n changes"], "method": "Plane-wave PAW DFT in our DFT code, with static nuclei, in a neutral periodic cell of 32 formula units, Zr29Co3O61. Structures were searched with the learned potential PET-MAD, which also proposed the steps, and relaxed on r²SCAN+rVV10's forces at the k-point (¼, ¼, ¼). Values in r²SCAN, PBEsol and LDA are each relaxed again in that functional, on its own lattice, and HSE06's are single points on the r²SCAN+rVV10 structures. Energies, gaps and charges are taken on four k-points that include Γ, after a search for lower electronic states, which also tries spin in the main method, and in the others if the gap is narrow. A gap is between the last filled and the first empty level there, a defect's included. The smooth cutoff is centred at 570 eV, or 510 eV in HSE06. The cell's edges are free and its angles held, but for the monoclinic phase's own. The polar phase's long axis is a, its polar and spacer layers alternate along b, and its polar axis is c. Space groups are those of the pure oxides. Each phase was tested for a plateau by relaxing its atoms further, towards 0.001 eV/Å, and then its cell if they moved, and any fall of over 0.5 meV per formula unit was kept. The cations are in one fixed quasi-random arrangement. The moments of Co start high and parallel, and there is no Hubbard U. The search for lower states seldom changes that order, though opposed moments can lie lower, and by unlike amounts in different structures. Coordinations are Hoppe's effective ones, with their weighted bond lengths. PET-MAD tried each compensating vacancy or guest anion on each site in turn, separately in each stress-free phase. With several such vacancies that reaches only a few of their arrangements, so a phase's lowest one may lie several to tens of meV per formula unit under the one that is given. The search for the tetragonal phase leans against forms in which Hf and Zr lose their eighth bond, and of two searches for a sevenfold phase, one that keeps it whole is preferred to one that half collapses. Two cells' levels are lined up by the mean electrostatic potential at their O atoms. There is no vibrational, surface or interface energy.", "known_errors": ["The checks against measurements give mean differences, for r²SCAN+rVV10 unless another method is named. Our marks were set beforehand. A value's is in brackets, and changes between compositions or stresses have to be within 50% of their size, with 80% going the right way.", "The polar phase's lattice constants, against measured ones of HfO2 with Ce, Y or Zr and of ZrO2: 0.6% off on 16 values (mark 1%). This met our marks.", "The HSE06 gap, against a film of Hf0.5Zr0.5O2: 6% too high on 1 value (mark 10%). This met our marks.", "The tetragonal phase's energy over the monoclinic's at 0 K, against the heats of that change in hot HfO2 and ZrO2: 28% too high on 2 values (mark 30%); the change is 98% off. This missed our marks.", "Whether the dopants with which one lab found a high remanent polarisation (Y, La, Sr, Ba, Nd, Sm and Er) favour polar over monoclinic HfO2, at 6.25%, more than those with a low one (Al, Ga, In, Mg, Co and Ni): 42 of 42 pairs go the right way. This met our marks. The order within either group wasn't tested.", "Which way HfO2's phases move with more Y, Sr, Ba, Mg or Ce, against experiment: 5 of 6 go the right way. This met our marks. The wrong one is Mg's.", "Other dopants weren't checked, nor the effects of vacancies or strain.", "VASP's r²SCAN+rVV10 differs by 6% on 23 energies (of 36 meV per formula unit on average).", "In undoped crystals, on 33 energies (of 47 meV per formula unit on average), the differences from the RPA are 6% for r²SCAN+rVV10, 33% for r²SCAN, 13% for PBEsol, 35% for LDA and 50% for HSE06.", "A doped cell's stress-free phases are searched twice, the second time harder. So a lower form may remain.", "Another quasi-random arrangement of the dopants changed 84 energies between phases by 24% on average, and 28 meV per formula unit at most."], "doubts": ["Some of these results are doubtful; see the notes after them."], "energy_over_the_polar_phase_meV_per_formula_unit": {"monoclinic (P2₁/c)": {"r²SCAN+rVV10": -35.7, "r²SCAN": -48.9, "PBEsol": -47.4, "LDA": -34.5, "HSE06": -63.1, "methods_agree_on_the_sign": "yes"}, "antipolar orthorhombic (Pbca)": {"r²SCAN+rVV10": -17.5, "r²SCAN": -13.5, "PBEsol": -17.5, "LDA": -26.8, "HSE06": -12.3, "methods_agree_on_the_sign": "yes"}, "tetragonal (P4₂/nmc)": {"r²SCAN+rVV10": -39.7, "r²SCAN": -31.9, "PBEsol": -35.9, "LDA": -54.1, "HSE06": -33.3, "methods_agree_on_the_sign": "yes"}}, "lowest_of_these": {"r²SCAN+rVV10": "tetragonal", "r²SCAN": "monoclinic", "PBEsol": "monoclinic", "LDA": "tetragonal", "HSE06": "monoclinic"}, "r²SCAN+rVV10_over_the_polar_phase_in_two_other_quasi_random_arrangements_searched_once_meV_per_formula_unit": [{"monoclinic": -18.0, "antipolar": -19.1, "tetragonal": -39.3}, "no polar phase was found"], "changes": {"from": "ZrO2, stress-free", "the monoclinic (P2₁/c) phase's energy over the polar phase's, in meV per formula unit": {"r²SCAN+rVV10": -1.5, "r²SCAN": 1.5, "PBEsol": 5.3, "LDA": 5.0, "HSE06": -0.4, "methods_agree_on_the_sign": "too close to tell"}, "the antipolar orthorhombic (Pbca) phase's energy over the polar phase's, in meV per formula unit": {"r²SCAN+rVV10": -3.7, "r²SCAN": -3.5, "PBEsol": -6.3, "LDA": -13.6, "HSE06": -4.9, "methods_agree_on_the_sign": "yes"}, "the tetragonal (P4₂/nmc) phase's energy over the polar phase's, in meV per formula unit": {"r²SCAN+rVV10": -66.5, "r²SCAN": -62.3, "PBEsol": -61.9, "LDA": -64.2, "HSE06": -65.0, "methods_agree_on_the_sign": "yes"}, "the polar phase's gap, in eV": {"r²SCAN+rVV10": -2.52, "r²SCAN": -2.51, "PBEsol": -3.45, "LDA": -3.82, "HSE06": -1.37, "methods_agree_on_the_sign": "yes"}, "the polar phase's last filled and first empty levels, in eV": {"HSE06": [0.97, -0.4]}}, "phases": {"polar orthorhombic (Pca2₁)": {"search": "PET-MAD relaxed 459 starts, of which 138 kept this phase, and r²SCAN+rVV10 refined 16.", "r²SCAN+rVV10": {"a_b_c_A": [5.236, 5.051, 5.106], "volume_per_cation_site_A3": 33.76, "by_element": {"Co": {"coordination": 5.2, "bond_A": 2.075, "bader_charge_e": 1.37}, "Zr": {"coordination": 6.5, "bond_A": 2.133, "bader_charge_e": 2.68}, "O": {"coordination": 3.4, "bond_A": 2.13, "bader_charge_e": -1.34}}, "mean_anion_shifts_from_fluorite_A": {"tetragonal_along_a": 0.333, "polar_along_c": 0.246, "antipolar_along_c": 0.269}, "moment_muB": 9.0, "rms_shift_from_the_pure_phase_A": 0.26}, "r²SCAN": {"a_b_c_A": [5.252, 5.062, 5.119]}, "PBEsol": {"a_b_c_A": [5.226, 5.036, 5.091]}, "LDA": {"a_b_c_A": [5.179, 4.997, 5.051]}, "gap_eV": {"r²SCAN+rVV10": 1.88, "r²SCAN": 1.89, "PBEsol": 0.42, "LDA": 0.08, "HSE06": 4.15}, "lowest_sites_found": [{"what": "anion vacancy", "bonded_sites": ["Co", "Zr", "Zr"], "nearest_dopant_A": 2.1, "nearest_vacancy_A": 2.7}, {"what": "anion vacancy", "bonded_sites": ["Co", "Zr", "Zr"], "nearest_dopant_A": 2.0, "nearest_vacancy_A": 5.2}, {"what": "anion vacancy", "bonded_sites": ["Zr", "Zr", "Zr"], "nearest_dopant_A": 4.7, "nearest_vacancy_A": 2.7}]}, "monoclinic (P2₁/c)": {"search": "PET-MAD relaxed 211 starts, of which 209 kept this phase, and r²SCAN+rVV10 refined 18.", "r²SCAN+rVV10": {"a_b_c_A": [5.306, 5.144, 5.156], "angles_deg": [90.0, 90.0, 99.0], "volume_per_cation_site_A3": 34.74, "by_element": {"Co": {"coordination": 5.7, "bond_A": 2.118, "bader_charge_e": 1.37}, "Zr": {"coordination": 6.5, "bond_A": 2.13, "bader_charge_e": 2.67}, "O": {"coordination": 3.4, "bond_A": 2.131, "bader_charge_e": -1.34}}, "moment_muB": 9.0}, "r²SCAN": {"a_b_c_A": [5.323, 5.159, 5.17], "angles_deg": [90.0, 90.0, 99.2]}, "PBEsol": {"a_b_c_A": [5.296, 5.133, 5.152], "angles_deg": [90.0, 90.0, 99.5]}, "LDA": {"a_b_c_A": [5.251, 5.092, 5.11], "angles_deg": [90.0, 90.0, 99.5]}, "gap_eV": {"r²SCAN+rVV10": 1.98, "r²SCAN": 2.03, "PBEsol": 0.7, "LDA": 0.29, "HSE06": 4.12}, "last_filled_and_first_empty_levels'_shifts_from_the_polar_phase_eV": {"HSE06": [-0.04, -0.07]}, "lowest_sites_found": [{"what": "anion vacancy", "bonded_sites": ["Co", "Zr", "Zr"], "nearest_dopant_A": 2.0, "nearest_vacancy_A": 6.2}, {"what": "anion vacancy", "bonded_sites": ["Co", "Zr", "Zr"], "nearest_dopant_A": 2.0, "nearest_vacancy_A": 3.9}, {"what": "anion vacancy", "bonded_sites": ["Co", "Zr", "Zr"], "nearest_dopant_A": 2.1, "nearest_vacancy_A": 3.9}]}, "antipolar orthorhombic (Pbca)": {"search": "PET-MAD relaxed 291 starts, of which 247 kept this phase, and r²SCAN+rVV10 refined 14.", "r²SCAN+rVV10": {"a_b_c_A": [5.202, 5.045, 5.101], "volume_per_cation_site_A3": 33.47, "by_element": {"Co": {"coordination": 5.1, "bond_A": 2.076, "bader_charge_e": 1.37}, "Zr": {"coordination": 6.6, "bond_A": 2.14, "bader_charge_e": 2.68}, "O": {"coordination": 3.4, "bond_A": 2.136, "bader_charge_e": -1.34}}, "moment_muB": 9.0}, "r²SCAN": {"a_b_c_A": [5.214, 5.06, 5.115]}, "PBEsol": {"a_b_c_A": [5.196, 5.031, 5.089]}, "LDA": {"a_b_c_A": [5.154, 4.991, 5.048]}, "gap_eV": {"r²SCAN+rVV10": 1.44, "r²SCAN": 1.43, "PBEsol": 0.18, "LDA": 0.03, "HSE06": 4.05}, "last_filled_and_first_empty_levels'_shifts_from_the_polar_phase_eV": {"HSE06": [-0.06, -0.15]}, "lowest_sites_found": [{"what": "anion vacancy", "bonded_sites": ["Co", "Zr", "Zr"], "nearest_dopant_A": 2.1, "nearest_vacancy_A": 4.7}, {"what": "anion vacancy", "bonded_sites": ["Co", "Zr", "Zr"], "nearest_dopant_A": 2.0, "nearest_vacancy_A": 3.4}, {"what": "anion vacancy", "bonded_sites": ["Co", "Co", "Zr", "Zr"], "nearest_dopant_A": 2.2, "nearest_vacancy_A": 3.4}]}, "tetragonal (P4₂/nmc)": {"search": "PET-MAD relaxed 227 starts, of which 215 kept this phase, and r²SCAN+rVV10 refined 18.", "r²SCAN+rVV10": {"a_b_c_A": [5.146, 5.074, 5.073], "volume_per_cation_site_A3": 33.11, "by_element": {"Co": {"coordination": 5.3, "bond_A": 2.11, "bader_charge_e": 1.37}, "Zr": {"coordination": 6.7, "bond_A": 2.15, "bader_charge_e": 2.69}, "O": {"coordination": 3.5, "bond_A": 2.149, "bader_charge_e": -1.34}}, "moment_muB": 9.0, "rms_shift_from_the_pure_phase_A": 0.24, "share_of_Hf_and_Zr_with_eight_bonds_of_those_that_vacancies_allow": 0.83}, "r²SCAN": {"a_b_c_A": [5.165, 5.086, 5.085]}, "PBEsol": {"a_b_c_A": [5.133, 5.059, 5.06]}, "LDA": {"a_b_c_A": [5.075, 5.014, 5.02]}, "gap_eV": {"r²SCAN+rVV10": 1.57, "r²SCAN": 1.59, "PBEsol": 0.22, "LDA": 0.02, "HSE06": 4.17}, "last_filled_and_first_empty_levels'_shifts_from_the_polar_phase_eV": {"HSE06": [0.01, 0.03]}, "lowest_sites_found": [{"what": "anion vacancy", "bonded_sites": ["Co", "Zr", "Zr", "Zr"], "nearest_dopant_A": 2.1, "nearest_vacancy_A": 5.7}, {"what": "anion vacancy", "bonded_sites": ["Co", "Zr", "Zr", "Zr"], "nearest_dopant_A": 2.1, "nearest_vacancy_A": 3.6}, {"what": "anion vacancy", "bonded_sites": ["Co", "Zr", "Zr", "Zr"], "nearest_dopant_A": 2.1, "nearest_vacancy_A": 3.6}]}, "non-polar orthorhombic (Pbcn)": {"search": "PET-MAD relaxed 507 starts, of which 0 kept this phase, and r²SCAN+rVV10 refined 2.", "not_found": "In r²SCAN+rVV10 it relaxed to a structure nearer to the polar phase. It ended 0.20 Å rms from the pure polar phase, with 0 atoms over 0.7 Å from its sites, and 20% of the way to the tetragonal phase. That end lies at +12.1 meV per formula unit from the polar phase."}}, "r²SCAN+rVV10_structure_of_the_polar_phase": {"cell_A": [[10.472, 0.0, 0.0], [0.0, 10.102, 0.0], [0.0, 0.0, 10.212]], "fractional_positions": {"Co": "0.0023 0.0075 0.0118; 0.2039 0.5143 0.2633; 0.5255 0.5002 0.5117", "Zr": "0.0200 0.0079 0.4947; 0.9856 0.2422 0.2419; 0.9828 0.2345 0.7506; 0.0206 0.5099 0.9983; 0.0092 0.5039 0.5004; 0.9888 0.7478 0.2433; 0.9830 0.7454 0.7478; 0.2368 0.0205 0.2395; 0.2374 0.0175 0.7484; 0.2552 0.2403 0.9892; 0.2644 0.2468 0.4985; 0.2325 0.5094 0.7392; 0.2686 0.7364 0.9927; 0.2559 0.7257 0.4741; 0.5072 0.0273 0.0261; 0.5139 0.0019 0.4994; 0.5077 0.2596 0.2835; 0.4853 0.2447 0.7537; 0.5179 0.5102 0.9942; 0.4988 0.7332 0.2609; 0.4876 0.7256 0.7388; 0.7393 0.0072 0.2501; 0.7266 0.0065 0.7570; 0.7673 0.2412 0.9979; 0.7684 0.2359 0.4997; 0.7351 0.5074 0.2492; 0.7371 0.5068 0.7487; 0.7711 0.7459 0.9964; 0.7641 0.7366 0.4991", "O": "0.1350 0.1499 0.1232; 0.1197 0.1457 0.3702; 0.1296 0.1470 0.6211; 0.1195 0.1223 0.8733; 0.0835 0.4013 0.1674; 0.1780 0.4117 0.4372; 0.0636 0.4082 0.6813; 0.1840 0.4104 0.9202; 0.1412 0.6497 0.1189; 0.0996 0.6437 0.3750; 0.1320 0.6442 0.6192; 0.1188 0.6478 0.8698; 0.0803 0.9074 0.1709; 0.1850 0.9064 0.4132; 0.0883 0.9018 0.6724; 0.3822 0.1703 0.1391; 0.3727 0.1077 0.3779; 0.3793 0.0970 0.6295; 0.3644 0.1030 0.8860; 0.4243 0.3511 0.4338; 0.3146 0.3348 0.6836; 0.4279 0.3434 0.9312; 0.4103 0.6555 0.0961; 0.3422 0.6247 0.3318; 0.3762 0.6194 0.6113; 0.3715 0.5998 0.8666; 0.3289 0.9112 0.0865; 0.4255 0.8367 0.4326; 0.3227 0.8433 0.8123; 0.6358 0.1460 0.1322; 0.6232 0.1316 0.3829; 0.6317 0.1392 0.6302; 0.6098 0.1472 0.8837; 0.5494 0.4195 0.1737; 0.6704 0.3794 0.4013; 0.5686 0.4080 0.6876; 0.6857 0.4130 0.9295; 0.6471 0.6454 0.1264; 0.6146 0.6314 0.3791; 0.6365 0.6401 0.6255; 0.6169 0.6497 0.8723; 0.5577 0.9170 0.1922; 0.6780 0.8986 0.4254; 0.5549 0.9019 0.6775; 0.6539 0.9060 0.9367; 0.8816 0.1083 0.1244; 0.8703 0.1027 0.3741; 0.8853 0.0987 0.6241; 0.8548 0.1112 0.8691; 0.8210 0.3458 0.1710; 0.9289 0.3395 0.4213; 0.8194 0.3405 0.6710; 0.9368 0.3392 0.9265; 0.8927 0.6093 0.1237; 0.8596 0.6025 0.3754; 0.8834 0.6073 0.6261; 0.8684 0.6073 0.8745; 0.8184 0.8432 0.1749; 0.9314 0.8418 0.4279; 0.8137 0.8420 0.6816; 0.9347 0.8477 0.9234"}}, "notes_on_the_results": {"doubts": ["The search for electronic states lowered the antipolar phase by 0.04 eV a cell in PBEsol and 0.12 eV a cell in LDA. The lower energy is used, but the atoms weren't relaxed again in that state.", "The cell's net moment differs between the antipolar phase and the polar phase, at 7 against 9 μB in PBEsol and 7 against 9 μB in LDA, so the energy between them includes a change of spins."]}, "run_times": ["one phase's search with PET-MAD, and its r²SCAN+rVV10 relaxations in our DFT code, 20 runs (93 atoms): 1,299 to 10,976 s each on 8 vCPUs (AMD EPYC, Intel Xeon).", "tighter r²SCAN+rVV10 relaxations of the phases in our DFT code, 11 runs (93 atoms): 225 to 491 s each on 8 vCPUs (AMD EPYC, Intel Xeon).", "r²SCAN+rVV10 single points in our DFT code, with a search for lower electronic states and Bader charges (93 atoms): 2,326 s on 8 vCPUs (AMD EPYC).", "the phases, bands and saddle relaxed again in r²SCAN, in our DFT code, with steps from PET-MAD (93 atoms): 1,215 s on 8 vCPUs (Intel Xeon).", "tighter r²SCAN relaxations of the phases in our DFT code (93 atoms): 749 s on 8 vCPUs (Intel Xeon).", "r²SCAN single points in our DFT code, with a search for lower electronic states (93 atoms): 1,719 s on 8 vCPUs (AMD EPYC).", "the phases, bands and saddle relaxed again in PBEsol, in our DFT code, with steps from PET-MAD (93 atoms): 725 s on 8 vCPUs (AMD EPYC).", "tighter PBEsol relaxations of the phases in our DFT code (93 atoms): 369 s on 8 vCPUs (AMD EPYC).", "PBEsol single points in our DFT code, with a search for lower electronic states (93 atoms): 1,441 s on 8 vCPUs (AMD EPYC).", "the phases, bands and saddle relaxed again in LDA, in our DFT code, with steps from PET-MAD (93 atoms): 989 s on 8 vCPUs (Intel Xeon).", "tighter LDA relaxations of the phases in our DFT code (93 atoms): 304 s on 8 vCPUs (AMD EPYC).", "LDA single points in our DFT code, with a search for lower electronic states (93 atoms): 823 s on 8 vCPUs (AMD EPYC).", "HSE06 single points in our DFT code, with a search for lower electronic states (93 atoms): 11,550 s on 16 vCPUs (Intel Xeon).", "r²SCAN+rVV10 single points in our DFT code, with a search for lower electronic states (93 atoms): 1,100 s on 16 vCPUs (Intel Xeon)."]}